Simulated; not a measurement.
{"formula": "Mo3Al8", "space_group": "C2/m", "property": "dilute substitutional solute", "of": {"solute": "Y"}, "method": {"name": "r²SCAN supercell, relaxed in a fixed cell and corrected for its strain", "program": "dft", "known_error": "In pure non-magnetic metals, plain r²SCAN missed 22 measured heats of solution by 0.13 eV on average and up to 0.5, 32 changes of volume by 0.6 Å³ and up to 3.8, with transition metals' the worst, and 18 bindings with a vacancy by 0.07 eV and up to 0.2, and all three heats at saturation were 0.3 to 0.7 eV too high; no compound was checked."}, "notes": ["One atom of Y took the place of one of Al or Mo in a supercell of 66 atoms that repeats every 9.9 Å, and the atoms were relaxed in the fixed cell. Each of six unlike sites was calculated.", "An element's sites are numbered in the order in which the structure lists them."], "caution": "Some of these results are doubtful; see the notes after them.", "values": {"replaces": "Al", "site": ["Al", "4i", 0.3681, 0, 0.5418], "heat_of_solution_from_its_element_eV": 1.18, "chemical_potential_of_the_replaced_atom_for_that_heat_from_its_element_eV": -0.44, "heat_of_solution_at_saturation_eV": 2.05, "change_of_volume_Å3_per_solute_atom": 14.8}, "structure": {"cell": {"a": 9.174, "b": 3.632, "c": 10.027, "beta": 100.9}, "sites": [["Mo", "2a", 0, 0, 0], ["Mo", "4i", 0.0947, 0, 0.6595], ["Al", "4i", 0.1865, 0, 0.2777], ["Al", "4i", 0.2723, 0, 0.9098], ["Al", "4i", 0.3681, 0, 0.5418], ["Al", "4i", 0.4604, 0, 0.1795]], "relaxed_in": "r²SCAN", "starting_structure": "a calculated one from the Materials Project"}, "ground_state": {"method": "r²SCAN", "program": "dft", "energy_above_hull_meV_per_atom": 0, "magnetic_order": "none"}, "notes_on_the_results": {"notes": ["Its heat of solution on Al3 is 1.18 eV, counted from hcp Y (space group P6_3/mmc, ferromagnetic in r²SCAN, unlike the real metal; the moments lower that metal by about 40 meV per Y atom). That is for the growth of the host that favours the solute most, with a chemical potential, counted from the element at 0 K, of −0.44 eV for Al, in equilibrium with solid Mo₃Al from the Materials Project. The heat would be 1.24 eV on Mo2, 1.38 eV on Mo1, 1.79 eV on Al4, 2.02 eV on Al1 and 2.80 eV on Al2, in the growth that favours each. So those differences needn't be site preferences. The Y prefers the site of Al3 to that of Mo2 by 0.81 eV where the host is grown poorest in Al, and the site of Mo2 to that of Al3 by 0.22 eV where it is poorest in Mo. At saturation the heat on Al3 is 2.05 eV, with chemical potentials, counted from the elements at 0 K, of −0.87 eV for Y and −0.44 eV for Al, in equilibrium with solid Mo₃Al from the Materials Project and solid YAl₂ from the Materials Project. The higher the heat at saturation, the less dissolves.", "With the Y on Al3, relaxing moves the nearest atoms: 7 Al by 0.02 to 0.14 Å outwards; 5 Mo by 0.07 Å outwards on average. The Y ends 0.11 Å off the site, and as nearest neighbours has 7 Al at 2.82 to 3.05 Å and 5 Mo at 2.87 to 2.99 Å. By the cell's stress and the host's bulk modulus, each atom of Y would swell the crystal by 14.8 Å³, or 99% of a mean atom's volume. For the fixed cell's strain, 0.07 eV has been taken off its energy there. For a large misfit, larger cells changed the heats by up to 0.2 eV in our three tests, and may change them by more. This state has no moments, and no run started with one on the solute.", "On Mo2 the Y would change the volume by +15.2 Å³, and has 11 Al at 2.77 to 3.03 Å and 1 Mo at 3.01 Å. On Mo1 it would change the volume by +15.1 Å³, and has 12 Al at 2.71 to 3.03 Å. On Al4 it would change the volume by +13.8 Å³, and has 4 Mo at 2.71 to 2.80 Å and 8 Al at 2.83 to 2.98 Å. On Al1 it would change the volume by +15.2 Å³, and has 8 Al at 2.78 to 3.01 Å and 4 Mo at 2.81 to 3.14 Å.", "No site between the atoms was calculated. Each cell was relaxed again after the Y had been pushed 0.3 Å off its place, so that no symmetry could hold it. That gained no more than 0.02 eV. A lower form may still have been missed. Zero-point motion and the entropy of vibrations are left out.", "Only the neutral solute was calculated. The host's bands only touch or overlap slightly, so the real crystal may have a gap, and a charged solute may then cost less.", "The remaining notes are on the crystal's structure and ground state.", "The ground state's bands, in r²SCAN, touch or overlap only slightly, and that functional can close a real gap."]}, "run_times": {"this_property": ["Choice of a supercell: 2 s on 16 vCPUs (AMD EPYC).", "r²SCAN single point, 15 runs: from 21 s (11 atoms, 960 k-points) to 6.6 min (66 atoms, 160 k-points, spin-polarised) on 16 vCPUs (AMD EPYC), summing to 27 min.", "r²SCAN relaxation in a fixed cell, 19 runs (66 atoms, 18 k-points): from 18 s (5 steps) to 1.7 min (spin-polarised, 5 steps) on 16 vCPUs (AMD EPYC), summing to 13 min.", "Together these used 11 vCPU-hours.", "Its runs, timed or not, include those on the perfect crystal, but not any shared ones behind its elements' energies and its competing phases."]}}